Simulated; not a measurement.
{"formula": "Cd4OS3", "space_group": "Pmn2_1", "property": "surface energy and band edges", "of": {"face": "(1 1 0)", "termination": "S, with Cd at 0.15 Å and S at 0.38 Å beneath it as cut"}, "method": {"name": "r²SCAN on a slab, with HSE06 for the band edges that are marked so", "program": "dft", "known_error": "In our tests on ten faces, ionisation energies were on average 0.4 eV off in HSE06 and 0.8 in r²SCAN, and up to 1.1 and 1.7 too low (MgO), and seven faces' affinities 0.3 and 0.4 eV off on average, and up to 0.9 and 1.2; the surface energy is untested."}, "notes": ["The cut breaks 8.7 Cd–S (2.54 to 2.56 Å) bonds per nm², for the two new faces together.", "The slab is bare and stoichiometric. A learned potential (PET-OMat) chose its cut and starting positions, from which r²SCAN relaxed it, with its middle held. A reconstruction may have been missed.", "The remaining notes are on the crystal's structure and ground state.", "The gap of an oxide of Zn, Cd, In or tetravalent Sn in r²SCAN is often half the real one."], "caution": "Some of these results are doubtful; see the notes after them.", "values": {"surface_energy_J_per_m2": 0.48, "ionisation_energy_eV": 6.46, "electron_affinity_eV": 5.32, "ionisation_energy_hse06_eV": 6.87, "electron_affinity_hse06_eV": 5.1, "gap_at_face_eV": 1.14, "tensile_surface_stress_averaged_over_directions_N_per_m": 0.4, "outer_atoms_move_out_from_slab_middle_A": {"S": 0.09}}, "structure": {"cell": {"a": 8.03, "b": 6.96, "c": 6.507}, "sites": [["Cd", "2a", 0, 0.1262, 0], ["Cd", "2a", 0, 0.8214, 0.4485], ["Cd", "4b", 0.2285, 0.6793, 0.0023], ["O", "2a", 0, 0.8263, 0.1096], ["S", "2a", 0, 0.1543, 0.6091], ["S", "4b", 0.2465, 0.3294, 0.1117]], "relaxed_in": "r²SCAN", "starting_structure": "a calculated one from the Alexandria database", "slab": {"atoms": 48, "thickness_A": 15.8, "surface_cell": {"a": 6.51, "b": 10.63, "gamma": 90.0}}}, "ground_state": {"method": "r²SCAN", "program": "dft", "energy_above_hull_meV_per_atom": 37, "magnetic_order": "none"}, "notes_on_the_results": {"notes": ["The surface stress isn't converged with thickness: a thinner slab gives 0.6 N/m.", "Another cut of this face gives 0.52 J/m²."]}, "run_times": {"this_property": ["The learned potential PET-OMat, first guess at the structure, which DFT may not use (16 atoms): 8 s on 4 vCPUs (Intel Xeon).", "The learned potential PET-OMat, screening and relaxations of candidate slabs, 3 runs (at most 128 atoms): from 35 s (1 face) to 8.2 min (13 faces) on 16 vCPUs, summing to 9.7 min.", "r²SCAN relaxation in a fixed cell, 2 runs (32 atoms, 6 k-points, cell with vacuum, 4 steps): 58 to 84 s each on 4 vCPUs (Intel Xeon 6975P-C).", "r²SCAN single point, 5 runs: from 11 s (16 atoms, 48 k-points) to 73 s (32 atoms, 8 k-points, cell with vacuum) on 4 vCPUs, summing to 3.0 min.", "r²SCAN relaxation in a fixed cell, 8 runs (cell with vacuum): from 15 s (32 atoms, 9 k-points, 4 steps) to 44 s (48 atoms, 9 k-points, 5 steps) on 16 vCPUs (AMD EPYC), summing to 3.4 min.", "r²SCAN single point, 7 runs (cell with vacuum): from 20 s (32 atoms, 12 k-points) to 32 s (48 atoms, 12 k-points) on 16 vCPUs (AMD EPYC), summing to 3.1 min.", "r²SCAN single point, 7 runs (32 atoms, cell with vacuum): from 14 s (4 k-points) to 33 s (12 k-points) on 4 vCPUs (AMD EPYC), summing to 2.5 min.", "r²SCAN single point with band energies, 5 runs (48 atoms, cell with vacuum): from 51 s (8 k-points, bands at 14 k-points) to 63 s (12 k-points, bands at 20 k-points) on 16 vCPUs (AMD EPYC), summing to 4.6 min.", "r²SCAN single point with band energies, 2 runs (16 atoms, bands at 1 k-point): 9 s (24 k-points) and 26 s (54 k-points) on 4 vCPUs (AMD EPYC).", "HSE06 single point, 6 runs: from 33 s (16 atoms, 54 k-points) to 62 s (32 atoms, 4 k-points, cell with vacuum) on 16 vCPUs (AMD EPYC), summing to 4.7 min.", "Together these used 7.4 vCPU-hours.", "These runs were for 5 cuts of its faces together."]}}